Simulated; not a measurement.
{"formula": "RbGd(SO4)2·H2O", "space_group": "P2_1/c", "property": "refractive index and optical absorption", "method": {"name": "r²SCAN by independent particles, moved to HSE06's gap, without excitons, local fields, phonons or spin–orbit coupling", "program": "dft", "known_error": "We have no test on magnets, and in our tests on 54 other crystals with direct gaps over 1.2 eV, it missed the refractive index measured below the gap by 3% on average."}, "notes": ["In a magnet one shift for all transitions is crude, and those within an ion's own shell, which colour many such crystals, are missing. r²SCAN misplaces the f levels of Gd, so the transitions from or to them are unreliable.", "The onsets share the error of HSE06's gap. In our tests on 19 crystals other than halides to which it gave over 6 eV, HSE06 missed the measured gap, mostly an edge of absorption, by 0.65 eV on average, and was usually too narrow.", "Coordinates of k are in the reciprocal axes of the conventional cell.", "The remaining notes are on the crystal's structure and ground state.", "The gap in r²SCAN is typically 20 to 30% too narrow, by our tests.", "r²SCAN can choose the wrong magnetic order, or give one to a crystal that really has none."], "caution": "The crystal's structure or ground state is in some doubt; see the notes after the results.", "structure": {"cell": {"a": 10.299, "b": 8.334, "c": 10.476, "beta": 119.43}, "sites": [["Rb", "4e", 0.2073, 0.1591, 0.1798], ["Gd", "4e", 0.255, 0.64, 0.039], ["H", "4e", 0.3283, 0.5178, 0.4798], ["H", "4e", 0.4436, -0.0601, 0.1386], ["S", "4e", 0.057, 0.6357, 0.1839], ["S", "4e", 0.5057, 0.706, 0.9024], ["O", "4e", 0.069, 0.7397, 0.5877], ["O", "4e", 0.0859, 0.7069, 0.3241], ["O", "4e", 0.0957, 0.0678, 0.3882], ["O", "4e", 0.1676, 0.5111, 0.2038], ["O", "4e", 0.3422, 0.5835, 0.5622], ["O", "4e", 0.3787, 0.6205, 0.902], ["O", "4e", 0.4048, 0.0902, 0.6301], ["O", "4e", 0.4025, 0.2115, -0.0406], ["O", "4e", 0.4447, 0.6769, 0.2795]], "relaxed_in": "r²SCAN", "starting_structure": "a calculated one from the Materials Project"}, "values": {"refractive_index_at_long_wavelengths": 1.56, "electronic_permittivity": 2.44, "refractive_index_at_589_nm": 1.57, "refractive_index_at_589_nm_by_polarisation": {"along b": 1.56, "at 41° from a": 1.57, "at 11° from c": 1.58}, "birefringence_at_long_wavelengths": 0.019, "birefringence_at_589_nm": 0.019, "abbe_number": 96, "onset_of_direct_absorption_at_1_per_μm_eV": 7.42, "onset_above_band_gap_eV": 0.02, "onset_of_direct_absorption_at_10_per_μm_eV": 9.76, "direct_absorption_at_589_nm_per_μm": 0, "efficiency_of_an_ideal_solar_cell_0.5_μm_thick_by_direct_absorption_percent": 0.0}, "ground_state": {"method": "r²SCAN", "program": "dft", "energy_above_hull_meV_per_atom": 0, "magnetic_order": "ferromagnetic", "kind_of_order_is_decided_in_this_method": false}, "notes_on_the_results": {"notes": ["Every transition is moved up by 2.75 eV, which makes the least direct gap 7.40 eV, as in HSE06. That is also its band gap.", "The transition across r²SCAN's least direct gap, at a point near k = (0.11, 0, 0.11), is weak: its Kane energy 2|p|²/m is 0.08 eV, as a mean over polarisations. Several states lie at each end, and the Kane energy is summed over those at one end. The first transition at that point whose mean Kane energy is 1 eV or more lies 2.54 eV higher.", "The polarisations' onsets lie close together: their spread, from where one reaches 1 per μm to where all do, is 0.03 eV.", "Up to 14 eV, the mean ε₂, smoothed by 0.1 eV, has peaks of 0.27 at 7.8 eV and 3.4 at 13.2 eV.", "The remaining notes are on the crystal's structure and ground state.", "The crystal's relaxation moved far from the starting structure.", "The magnetic order is undecided, since the lowest states are too close to rank with confidence."]}, "run_times": {"this_property": ["HSE06 single point with band energies (60 atoms, 8 k-points, bands at 6 k-points, spin-polarised): 72 s on 32 vCPUs (AMD EPYC).", "r²SCAN single point with independent-particle optics (60 atoms, 60 k-points, 30-point k-mesh for the optics, 423 bands, k·p interpolation between the k-points, spin-polarised): 2.7 min on 16 vCPUs (AMD EPYC).", "r²SCAN single point with independent-particle optics (60 atoms, 60 k-points, 1 k-point for the optics, 157 empty bands, spin-polarised): 3.8 min on 16 vCPUs (AMD EPYC).", "Together these used 2.4 vCPU-hours."]}}